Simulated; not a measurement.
{"formula": "CsTl3Te2", "space_group": "Immm", "property": "relaxed structure and formation energy", "method": {"name": "r²SCAN+rVV10", "program": "our DFT code"}, "notes": ["A learned potential took the relaxation's first steps, and DFT finished it. No distortion of lower symmetry was looked for, except any that an order of spins or orbitals brings, so the crystal may be unstable against one.", "The values with spin–orbit coupling rest on a further run, with no atom moved. All the others leave it out. In our tests on six compounds, our DFT code and VASP differed by 0.01 eV per atom on average in the coupling's effect on the formation energy.", "The hull is built from a list of measured and predicted phases of these elements, in the same method. Most of those were relaxed by a learned potential and then loosely by DFT, which in a few left the potential's cell as it was.", "Without spin–orbit coupling, which lowers free atoms of Tl, Pb, Bi and Po, the cohesive energy is too high.", "A label such as Tl1 counts that element's sites, in the structure's order.", "The formation energy is relative to bcc Cs, hcp Tl and trigonal Te.", "Our list of phases has no other structure of this formula, so none was compared.", "Without spin–orbit coupling, a narrow gap in r²SCAN+rVV10 of a compound of Sb, Te, Hg or Tl can be too wide as well as too narrow."], "caution": "Some of these results are doubtful; see the notes after them.", "values": {"formation_energy_eV_per_atom": -0.541, "energy_above_hull_meV_per_atom": 58, "cohesive_energy_eV_per_atom": 2.68, "band_gap_eV": 0.56, "gap_is_direct": false, "least_direct_gap_eV": 1.03, "density_g_per_cm3": 7.05, "volume_Å3_per_atom": 39.28, "magnetic_order": "none", "formation_energy_with_spin_orbit_eV_per_atom": -0.502, "band_gap_with_spin_orbit_eV": 0.49, "least_direct_gap_with_spin_orbit_eV": 0.94, "dimensions_of_bonding": 3, "is_polar": false, "nearest_neighbours_Å": {"Tl–Tl": 3.14, "Tl–Te": 3.17, "Cs–Te": 3.89}, "neighbours": {"Cs": "6 Te (4 at 3.89 and 2 at 3.91 Å) and 2 Tl at 3.99 Å [distorted CsTe₆ trigonal prism]", "Tl1": "1 Tl at 3.14 Å and 4 Te (2 at 3.17 and 2 at 3.52 Å) [TlTe₄, with angles of 98, 107 and 127°]", "Tl2": "3 Te (1 at 3.28 and 2 at 3.31 Å), 4 Tl (2 at 3.60 and 2 at 3.89 Å) and 1 Cs at 3.99 Å", "Te1": "4 Tl (2 at 3.17 and 2 at 3.28 Å) and 4 Cs at 3.89 Å", "Te2": "6 Tl (4 at 3.31 and 2 at 3.52 Å) and 2 Cs at 3.91 Å"}, "lowest_mixture_of_other_formulas": [{"formula": "Tl2Te", "space_group": "C2/c", "share_of_atoms": 0.5, "formation_energy_eV_per_atom": -0.342, "structure_is_from": "the Materials Project"}, {"formula": "CsTlTe", "space_group": "C2/m", "share_of_atoms": 0.5, "formation_energy_eV_per_atom": -0.855, "structure_is_from": "our own calculations"}], "energy_above_that_mixture_meV_per_atom": 58}, "structure": {"cell": {"a": 4.774, "b": 11.944, "c": 16.532}, "sites": [["Cs", "4i", 0, 0, 0.122], ["Tl", "4g", 0, 0.3686, 0], ["Tl", "8l", 0, 0.1915, 0.3196], ["Te", "4h", 0, 0.3066, 0.5], ["Te", "4j", 0.5, 0, 0.3092]], "relaxed_in": "r²SCAN+rVV10", "before_relaxation": {"source": "a calculated one from the Alexandria database", "space_group": "Immm", "cell": {"a": 4.905, "b": 12.125, "c": 16.954}, "sites": [["Cs", "4i", 0, 0, 0.122], ["Tl", "4g", 0, 0.3669, 0], ["Tl", "8l", 0, 0.1882, 0.3224], ["Te", "4h", 0, 0.3057, 0.5], ["Te", "4j", 0.5, 0, 0.3109]]}}, "notes_on_the_results": {"notes": ["With a gap as narrow as this crystal's, r²SCAN+rVV10 can put the wrong valley lowest, as it does in Ge.", "Through its 4 Te, Tl1 shares edges with 5 Tl, and corners with 6 Tl (Tl–Te–Tl 98 to 105°). Through its 3 Te, Tl2 shares edges with 3 Tl, and corners with 7 Tl (Tl–Te–Tl 92 to 174°). That count leaves out Cs.", "The relaxed crystal is itself among the listed phases, one from Alexandria.", "No moments survive from a start with parallel spins.", "The band gap is indirect, from a point near k = (0.12, 0, 1) to a point near k = (0.5, 0.37, 0.48). The least direct gap lies at the zone-boundary point k = (0, 0, 1). Here k is in the reciprocal axes of the conventional cell."], "on_the_method": {"known_error": "On compounds with a large volume per atom in our tests, it missed measured formation enthalpies by 0.06 eV per atom and volumes by 1.7% on average. Its competing phases and elements may have used any of our builds. Put on one zero, their energies agreed within 0.13 meV per atom in nine of ten, but about one magnetic run in fifty ended in another state."}}, "run_times": {"relaxation_and_ground_state": ["The learned potential PET-MAD, first guess at the structure, which DFT may not use (12 atoms): 14 s on 4 vCPUs (AMD EPYC).", "Our DFT code, r²SCAN+rVV10 single point, 2 runs (12 atoms): 12 s (40 k-points) and 20 s (24 k-points, spin-polarised) on 4 vCPUs (Intel Xeon 6975P-C).", "Our DFT code, r²SCAN+rVV10 relaxation (12 atoms, 40 k-points, 6 steps): 55 s on 4 vCPUs (Intel Xeon Platinum 8175M).", "Our DFT code, r²SCAN+rVV10 relaxation (12 atoms, 96 k-points, 2 steps): 11 s on 16 vCPUs (Intel Xeon).", "Our DFT code, r²SCAN+rVV10 single point with band energies, 4 runs (12 atoms, 81 k-points): from 17 s (bands at 17 k-points) to 1.7 min (bands at 72 k-points) on 4 vCPUs, summing to 3.9 min.", "Our DFT code, r²SCAN+rVV10 single point with band energies (12 atoms, 81 k-points, bands at 51 k-points): 11 s on 16 vCPUs (AMD EPYC).", "Our DFT code, r²SCAN+rVV10+SOC single point with band energies (12 atoms, 40 k-points, bands at 12 k-points): 65 s on 4 vCPUs (Intel Xeon Platinum 8488C).", "Together these used 32 vCPU-minutes."]}}